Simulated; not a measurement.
{"formula": "C12H10N4O2", "space_group": "C2/c", "property": "band gap", "method": {"name": "HSE06, without phonons or spin–orbit coupling, but for the values that name the coupling", "program": "dft", "known_error": "In our tests on crystals of molecules or rare-gas atoms, HSE06's gap was 2 to 4.6 eV narrower than our G₀W₀'s and 3.8 narrower than one measured band gap, though 0.3 above one edge of absorption."}, "notes": ["HSE06's band edges were sought on its k-mesh, at points where the ground state's bands lie at or near their edges, and where its own levels pointed to a narrower gap. So a place that symmetry doesn't fix is usually taken from those bands, and is only rough.", "Coordinates of k are in the reciprocal axes of the conventional cell."], "structure": {"cell": {"a": 13.051, "b": 11.072, "c": 7.166, "beta": 95.58}, "sites": [["C", "8f", 0.0905, 0.1322, 0.0177], ["C", "8f", 0.1101, 0.3948, 0.7116], ["C", "8f", 0.1254, 0.2231, 0.1413], ["C", "8f", 0.1559, 0.0361, 0.9897], ["C", "8f", 0.2166, 0.3847, 0.8061], ["C", "8f", 0.2236, 0.2143, 0.2338], ["H", "8f", 0.0144, 0.1373, 0.9431], ["H", "8f", 0.0797, 0.4622, 0.3859], ["H", "8f", 0.0768, 0.2999, 0.1629], ["H", "8f", 0.1308, 0.0369, 0.3951], ["H", "8f", 0.2459, 0.2176, 0.6675], ["O", "8f", 0.0771, 0.327, 0.5841], ["N", "8f", 0.0522, 0.4856, 0.7754], ["N", "8f", 0.2486, 0.4723, 0.9265]], "relaxed_in": "r²SCAN+rVV10", "starting_structure": "a measured one from the Crystallography Open Database"}, "values": {"band_gap_eV": 4.65, "gap_type": "indirect, but nearly direct", "valence_top_at": "zone-boundary point k = (1, 0, −0.5)", "conduction_bottom_at": "near k = (0.66, 0, −0.02)", "least_direct_gap_eV": 4.67, "least_direct_gap_at": "near k = (0.66, 0, −0.02)", "band_gap_with_spin_orbit_eV": 4.65}, "ground_state": {"method": "r²SCAN+rVV10", "program": "dft", "energy_above_hull_meV_per_atom": 240, "band_gap_eV": 3.52, "magnetic_order": "none"}, "notes_on_the_results": {"notes": ["Spin–orbit coupling doesn't change the gap in r²SCAN on this structure, and so is taken not to change HSE06's.", "The remaining notes are on the crystal's structure and ground state.", "Its volume ends 7% smaller than in the measured structure from which it began. The calculation leaves out thermal and zero-point expansion."]}, "run_times": {"this_property": ["HSE06 single point with band energies (56 atoms, 12 k-points, bands at 5 k-points): 55 s on 16 vCPUs (Intel Xeon).", "r²SCAN single point, 2 runs (56 atoms): 6 s (24 k-points) and 16 s (90 k-points) on 16 vCPUs (Intel Xeon).", "r²SCAN single point with band energies, 3 runs (56 atoms, 24 k-points): from 15 s (bands at 30 k-points) to 31 s (bands at 66 k-points) on 16 vCPUs (Intel Xeon), summing to 66 s.", "r²SCAN+SOC single point with band energies (56 atoms, 24 k-points, with a search for the band edges over many further k-points): 66 s on 16 vCPUs (Intel Xeon).", "Together these used 56 vCPU-minutes.", "Of these, the runs added for a study of the band edges with spin–orbit coupling (methods run: r²SCAN, r²SCAN+SOC) used 41 vCPU-minutes.", "A calculation may also rest on runs that weren't added for it."]}}